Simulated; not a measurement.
{"material": "Ccce AuSn₄(001) on Pmmn Cu₃Al(100)", "family": "joints between two conductors", "design": {"substrate": "Cu3Al", "film": "AuSn4", "fit": 1}, "method": "One abrupt interface between two stoichiometric slabs in vacuum, at 0 K, with the film strained to the substrate. Indices are on the axes of each space group's standard setting. Each crystal was relaxed beforehand in r²SCAN+rVV10 in VASP. The learned potential PET-MAD ranked its faces and endings, and with D3 chose the arrangement, and but for magnetic metals and some other magnets set the film's thinning and inner displacements and each slab's far face, which DFT holds as they are. r²SCAN+rVV10 in our DFT code (PAW, 480 eV, dipole correction) relaxed up to 6 Å on each side of the interface, and the same atoms of each slab alone, for up to three pairs of endings. The values are those of the pair with the highest work of separation less the cost of its two cuts, which is the potential's less what the bare slabs gain in DFT.", "check_against_measurements": {"summary": "The works were compared with published values for 30 pairs. The 6 pairs of solid elements, whose values rest on estimated surface energies, were 0.27 J/m² off (root mean square), but the 24 of a metal on a carbide, nitride or boride, mostly measured as liquid drops and then raised by 28% (the median by which the solid metals' calculated surface energies exceed their liquids' measured surface tensions), were 1.3 J/m² too high on average, and their differences hardly beat predicting none (1.15 against 1.26 J/m²). The work functions of 41 faces, nearly all of elements, were 0.31 eV off, and 0.11 eV too low on average. Works between other compounds, and the distance, are unchecked. About a fifth of the library was added after this comparison: most of its magnets, ordered alloys and semimetals, every crystal of over 24 atoms, and those with Pr, Nd or a noble gas.", "properties": {"work of separation": {"bar": "missed, with an error in a change of 1.18 J/m², against a bar of 0.45 and 1.44 for predicting no change", "least_change_taken_as_resolved": "1.45 J/m²"}, "contact potential": {"bar": "missed, with an error in a change of 0.41 eV, against a bar of 0.30 and 0.82 for predicting no change", "least_change_taken_as_resolved": "0.45 eV"}}}, "warnings": ["Nothing tests how far the two crystals would react in time, or whether this interface could be grown. Other faces, endings or oxygen contents can give very different values."], "caution": "Some of these results are doubtful; see the notes after them.", "substrate": {"formula": "Cu3Al", "space_group": "Pmmn", "lattice_lengths_A": [4.175, 5.096, 4.498], "face": "(100)", "cells_in_the_ending": 1, "outer_planes_before_relaxing": "Cu₃Al, Cu₃Al at 2.1 Å", "on_the_relaxed_bare_face": "each element's outermost atom lies at a depth of 0.0 Å for Al and 0.1 Å for Cu", "bare_work_function_eV": 4.95}, "film": {"formula": "AuSn4", "space_group": "Ccce", "lattice_lengths_A": [6.533, 11.803, 6.516], "face": "(001)", "cells_in_the_ending": 1, "outer_planes_before_relaxing": "Sn₂, Au at 1.1 Å, Sn₂ at 2.2 Å", "on_the_relaxed_bare_face": "each element's outermost atom lies at a depth of 0.0 Å for Sn and 1.2 Å for Au", "note": "The lattice lengths are the unstrained crystal's, and the bare levels the strained film's.", "bare_work_function_eV": 4.36}, "fit": "3 cells of AuSn₄(001) on 5 of Cu₃Al(100), with [1-10] along [01-1], in 114.6 Å² and 180 atoms; the film is strained by +4.1% and −4.8% in the plane and +0.9% along its normal", "values": {"work_of_separation_J_per_m2": 1.86, "shortest_distance_across_A": 2.59, "contact_potential_eV": -0.59}, "standard_errors": {}, "definitions": {"work_of_separation_J_per_m2": "The energy to part the interface into two relaxed slabs, with the film still strained.", "shortest_distance_across_A": "The shortest distance between an atom of the substrate and one of the film.", "contact_potential_eV": "The film's work function less the substrate's, on the bare faces that join."}, "search": ["the learned potential PET-MAD, with D3's dispersion, relaxed 32 placings, and has a work of separation of 1.97 J/m² for this one", "Cu₃Al ends, before relaxing and in one cell of its face, in Cu₃Al, Cu₃Al at 2.1 Å", "AuSn₄ ends, before relaxing and in one cell of its face, in Sn₂, Au at 1.1 Å, Sn₂ at 2.2 Å"], "other_endings": [], "bonding": "shortest distance across 2.59 Å (Au–Al, the film's atom first); contacts within 1.17 times their covalent radii and 0.7 Å of both atoms' shortest: Au–Al 1.7 per nm² at 2.59–2.62 Å, Sn–Cu 16.6 per nm² at 2.60–3.14 Å, Au–Cu 6.1 per nm² at 2.67–3.08 Å, Sn–Al 2.6 per nm² at 2.89–3.01 Å", "structure": {"cell_A": [[4.498, 5.096, 0.0], [-13.495, 10.192, 0.0], [0.0, 0.0, 38.4]], "symbols": "Cu Cu Cu Al Cu Cu Cu Al Cu Cu Cu Al Cu Cu Cu Al Cu Cu Cu Al Cu Cu Cu Al Cu Cu Cu Al Cu Cu Cu Al Cu Cu Cu Al Cu Cu Cu Al Cu Cu Cu Al Cu Cu Cu Al Cu Cu Cu Al Cu Cu Cu Al Cu Cu Cu Al Cu Cu Cu Al Cu Cu Cu Al Cu Cu Cu Al Cu Cu Cu Al Cu Cu Cu Al Cu Cu Cu Al Cu Cu Cu Al Cu Cu Cu Al Cu Cu Cu Al Cu Cu Cu Al Cu Cu Cu Al Cu Cu Cu Al Cu Cu Cu Al Cu Cu Cu Al Cu Cu Cu Al Sn Sn Au Sn Sn Sn Sn Au Sn Sn Sn Sn Au Sn Sn Sn Sn Au Sn Sn Sn Sn Au Sn Sn Sn Sn Au Sn Sn Sn Sn Au Sn Sn Sn Sn Au Sn Sn Sn Sn Au Sn Sn Sn Sn Au Sn Sn Sn Sn Au Sn Sn Sn Sn Au Sn Sn", "substrate_atoms": 120, "positions_from_the_learned_potential_A": [[-5.24, 10.19, 7.22], [-7.49, 14.01, 7.22], [-7.49, 11.46, 7.22], [-9.74, 7.64, 7.13], [-8.28, 12.74, 9.3], [-10.52, 8.91, 9.29], [-6.02, 11.48, 9.3], [-8.26, 10.19, 9.29], [-5.25, 10.19, 11.36], [-7.49, 14.02, 11.37], [-7.49, 11.46, 11.37], [-9.75, 7.64, 11.37], [-8.26, 12.74, 13.44], [-10.52, 8.92, 13.44], [-6.03, 11.47, 13.44], [-8.26, 10.2, 13.44], [-5.26, 10.2, 15.51], [-7.49, 14.02, 15.53], [-7.5, 11.47, 15.53], [-9.77, 7.64, 15.53], [-8.23, 12.74, 17.6], [-10.51, 8.9, 17.66], [-6.03, 11.46, 17.66], [-8.28, 10.17, 17.59], [-0.75, 5.09, 7.22], [-2.99, 8.92, 7.22], [-2.99, 6.37, 7.22], [-0.74, 7.64, 7.13], [-3.78, 7.64, 9.3], [-1.52, 8.91, 9.29], [-1.52, 6.38, 9.3], [-3.76, 5.1, 9.29], [-0.75, 5.1, 11.36], [-2.99, 8.92, 11.37], [-2.99, 6.37, 11.37], [-0.76, 7.64, 11.37], [-3.76, 7.64, 13.44], [-1.52, 8.92, 13.43], [-1.52, 6.37, 13.44], [-3.76, 5.1, 13.44], [-0.76, 5.09, 15.51], [-3.0, 8.91, 15.49], [-3.0, 6.38, 15.53], [-0.74, 7.65, 15.5], [-3.77, 7.64, 17.69], [-1.53, 8.91, 17.58], [-1.54, 6.39, 17.55], [-3.75, 5.11, 17.59], [-5.24, 5.09, 7.22], [-7.49, 8.92, 7.22], [-7.49, 6.37, 7.22], [-5.24, 7.64, 7.13], [-8.28, 7.64, 9.3], [-6.02, 8.91, 9.29], [-6.02, 6.38, 9.3], [-3.76, 10.19, 9.29], [-5.25, 5.1, 11.36], [-7.49, 8.92, 11.37], [-7.49, 6.37, 11.37], [-5.25, 7.64, 11.37], [-8.27, 7.64, 13.44], [-6.02, 8.91, 13.43], [-6.02, 6.37, 13.43], [-3.77, 10.19, 13.43], [-5.24, 5.08, 15.51], [-7.5, 8.92, 15.48], [-7.48, 6.36, 15.49], [-5.24, 7.65, 15.52], [-8.28, 7.64, 17.54], [-6.04, 8.94, 17.57], [-6.02, 6.37, 17.54], [-3.76, 10.19, 17.53], [-9.74, 10.19, 7.22], [1.5, 3.82, 7.22], [-11.99, 11.46, 7.22], [-9.74, 12.74, 7.13], [0.72, 2.55, 9.3], [2.98, 3.81, 9.29], [-10.52, 11.48, 9.3], [-12.76, 10.19, 9.29], [-9.75, 10.19, 11.36], [1.5, 3.82, 11.37], [-11.99, 11.46, 11.37], [-9.75, 12.74, 11.37], [0.74, 2.55, 13.44], [2.98, 3.82, 13.43], [-10.52, 11.47, 13.44], [-12.75, 10.2, 13.45], [-9.76, 10.19, 15.51], [1.51, 3.82, 15.5], [-11.99, 11.48, 15.54], [-9.74, 12.74, 15.52], [0.75, 2.57, 17.61], [2.97, 3.85, 17.58], [-10.5, 11.46, 17.62], [-12.79, 10.21, 17.62], [3.75, 5.09, 7.22], [-2.99, 3.82, 7.22], [1.51, 6.37, 7.22], [-0.74, 2.55, 7.13], [0.72, 7.64, 9.3], [-1.52, 3.81, 9.29], [-1.52, 1.28, 9.3], [0.73, 5.1, 9.29], [3.75, 5.1, 11.36], [-2.99, 3.82, 11.37], [1.5, 6.37, 11.37], [-0.76, 2.55, 11.37], [0.74, 7.64, 13.43], [-1.52, 3.82, 13.43], [-1.52, 1.27, 13.44], [0.74, 5.1, 13.44], [3.75, 5.1, 15.5], [-2.99, 3.82, 15.51], [1.51, 6.38, 15.51], [-0.74, 2.56, 15.5], [0.73, 7.66, 17.59], [-1.54, 3.82, 17.63], [-1.51, 1.29, 17.56], [0.74, 5.11, 17.52], [-9.48, 7.23, 31.26], [-8.09, 10.11, 31.27], [-3.54, 10.36, 30.02], [-5.57, 6.31, 29.29], [-12.01, 11.02, 29.29], [-8.69, 7.19, 28.09], [-8.89, 10.13, 28.1], [-5.04, 4.41, 27.03], [-6.61, 6.54, 25.94], [-10.97, 10.77, 25.94], [-9.6, 7.39, 24.86], [-7.97, 9.92, 24.86], [-3.56, 10.35, 23.83], [-5.74, 6.04, 22.58], [-11.88, 11.45, 22.57], [-8.94, 7.36, 21.82], [-8.32, 10.57, 21.71], [-4.92, 5.64, 19.88], [-6.88, 7.6, 19.73], [-9.63, 13.0, 19.79], [2.51, 3.83, 31.26], [-0.59, 1.62, 31.27], [-9.54, 12.06, 30.02], [-7.07, 13.1, 29.29], [-0.02, 7.62, 29.29], [3.31, 3.79, 28.09], [-1.39, 1.64, 28.1], [-6.54, 11.2, 27.03], [-8.1, 13.33, 25.94], [1.03, 7.37, 25.94], [2.39, 3.99, 24.86], [-0.47, 1.43, 24.86], [-9.51, 12.05, 23.85], [-7.37, 13.5, 22.72], [0.26, 7.55, 22.79], [3.32, 4.93, 21.84], [-0.4, 1.97, 19.92], [-6.84, 12.49, 20.06], [-10.83, 10.17, 19.96], [-2.89, 3.66, 20.05], [-3.48, 5.53, 31.26], [-2.09, 8.42, 31.27], [-2.04, 3.57, 30.02], [0.43, 4.61, 29.29], [-6.02, 9.32, 29.29], [-2.69, 5.49, 28.09], [-2.89, 8.43, 28.1], [0.96, 2.71, 27.03], [-0.61, 4.84, 25.94], [-4.97, 9.07, 25.94], [-3.61, 5.69, 24.86], [-1.97, 8.22, 24.86], [-1.99, 3.57, 23.9], [0.29, 4.52, 22.57], [-5.77, 9.03, 22.8], [-2.71, 6.34, 21.66], [-2.6, 8.86, 19.99], [1.31, 4.16, 19.87], [-0.3, 6.46, 19.84], [-5.32, 10.13, 19.96]], "relaxed_positions_A": [[-5.24, 10.19, 7.22], [-7.49, 14.01, 7.22], [-7.49, 11.46, 7.22], [-9.74, 7.64, 7.13], [-8.28, 12.74, 9.3], [-10.52, 8.91, 9.29], [-6.02, 11.48, 9.3], [-8.26, 10.19, 9.29], [-5.25, 10.19, 11.36], [-7.49, 14.02, 11.37], [-7.49, 11.46, 11.37], [-9.75, 7.64, 11.37], [-8.26, 12.74, 13.46], [-10.54, 8.9, 13.45], [-6.04, 11.46, 13.46], [-8.28, 10.19, 13.46], [-5.27, 10.2, 15.53], [-7.48, 14.03, 15.56], [-7.5, 11.46, 15.56], [-9.76, 7.64, 15.55], [-8.24, 12.73, 17.62], [-10.5, 8.88, 17.7], [-6.05, 11.46, 17.7], [-8.3, 10.17, 17.61], [-0.75, 5.09, 7.22], [-2.99, 8.92, 7.22], [-2.99, 6.37, 7.22], [-0.74, 7.64, 7.13], [-3.78, 7.64, 9.3], [-1.52, 8.91, 9.29], [-1.52, 6.38, 9.3], [-3.76, 5.1, 9.29], [-0.75, 5.1, 11.36], [-2.99, 8.92, 11.37], [-2.99, 6.37, 11.37], [-0.76, 7.64, 11.37], [-3.76, 7.63, 13.44], [-1.53, 8.91, 13.45], [-1.54, 6.37, 13.45], [-3.78, 5.09, 13.46], [-0.76, 5.09, 15.52], [-2.99, 8.92, 15.53], [-3.0, 6.37, 15.55], [-0.74, 7.65, 15.53], [-3.76, 7.65, 17.68], [-1.53, 8.91, 17.65], [-1.54, 6.38, 17.57], [-3.75, 5.11, 17.64], [-5.24, 5.09, 7.22], [-7.49, 8.92, 7.22], [-7.49, 6.37, 7.22], [-5.24, 7.64, 7.13], [-8.28, 7.64, 9.3], [-6.02, 8.91, 9.29], [-6.02, 6.38, 9.3], [-3.76, 10.19, 9.29], [-5.25, 5.1, 11.36], [-7.49, 8.92, 11.37], [-7.49, 6.37, 11.37], [-5.25, 7.64, 11.37], [-8.27, 7.63, 13.45], [-6.03, 8.9, 13.45], [-6.03, 6.37, 13.45], [-3.78, 10.18, 13.45], [-5.25, 5.08, 15.55], [-7.49, 8.93, 15.51], [-7.47, 6.36, 15.51], [-5.23, 7.65, 15.53], [-8.29, 7.64, 17.57], [-6.04, 8.94, 17.59], [-6.01, 6.37, 17.58], [-3.77, 10.21, 17.56], [-9.74, 10.19, 7.22], [1.5, 3.82, 7.22], [-11.99, 11.46, 7.22], [-9.74, 12.74, 7.13], [0.72, 2.55, 9.3], [2.98, 3.81, 9.29], [-10.52, 11.48, 9.3], [-12.76, 10.19, 9.29], [-9.75, 10.19, 11.36], [1.5, 3.82, 11.37], [-11.99, 11.46, 11.37], [-9.75, 12.74, 11.37], [0.74, 2.54, 13.44], [2.97, 3.81, 13.45], [-10.54, 11.47, 13.46], [-12.77, 10.19, 13.47], [-9.77, 10.19, 15.52], [1.52, 3.82, 15.52], [-11.99, 11.48, 15.57], [-9.73, 12.73, 15.54], [0.74, 2.56, 17.66], [2.96, 3.83, 17.61], [-10.51, 11.46, 17.64], [-12.79, 10.2, 17.64], [3.75, 5.09, 7.22], [-2.99, 3.82, 7.22], [1.51, 6.37, 7.22], [-0.74, 2.55, 7.13], [0.72, 7.64, 9.3], [-1.52, 3.81, 9.29], [-1.52, 1.28, 9.3], [0.73, 5.1, 9.29], [3.75, 5.1, 11.36], [-2.99, 3.82, 11.37], [1.5, 6.37, 11.37], [-0.76, 2.55, 11.37], [0.73, 7.64, 13.45], [-1.54, 3.81, 13.45], [-1.53, 1.27, 13.45], [0.72, 5.09, 13.45], [3.74, 5.09, 15.52], [-2.99, 3.82, 15.54], [1.51, 6.38, 15.53], [-0.73, 2.56, 15.53], [0.74, 7.65, 17.63], [-1.54, 3.82, 17.67], [-1.51, 1.28, 17.59], [0.74, 5.09, 17.55], [-9.52, 7.25, 31.31], [-8.13, 10.14, 31.32], [-3.59, 10.39, 30.07], [-5.61, 6.33, 29.34], [-12.06, 11.05, 29.34], [-8.73, 7.22, 28.14], [-8.93, 10.16, 28.15], [-5.08, 4.43, 27.08], [-6.65, 6.56, 25.99], [-11.01, 10.79, 25.99], [-9.65, 7.41, 24.91], [-8.01, 9.95, 24.91], [-3.6, 10.38, 23.87], [-5.78, 6.04, 22.61], [-11.92, 11.44, 22.62], [-8.95, 7.37, 21.86], [-8.3, 10.62, 21.78], [-4.96, 5.6, 19.91], [-6.87, 7.61, 19.77], [-9.63, 13.0, 19.82], [2.47, 3.86, 31.31], [-0.63, 1.65, 31.32], [-9.58, 12.09, 30.07], [-7.11, 13.13, 29.34], [-0.06, 7.65, 29.34], [3.27, 3.82, 28.14], [-1.44, 1.66, 28.15], [-6.58, 11.23, 27.08], [-8.15, 13.36, 25.99], [0.99, 7.4, 25.99], [2.35, 4.02, 24.91], [-0.51, 1.45, 24.91], [-9.56, 12.08, 23.9], [-7.34, 13.5, 22.83], [0.2, 7.56, 22.86], [3.29, 4.9, 21.91], [-0.46, 1.98, 19.96], [-6.85, 12.51, 20.08], [-10.8, 10.18, 20.0], [-2.91, 3.66, 20.14], [-3.53, 5.55, 31.31], [-2.13, 8.44, 31.32], [-2.09, 3.59, 30.07], [0.39, 4.64, 29.34], [-6.06, 9.35, 29.34], [-2.73, 5.52, 28.14], [-2.93, 8.46, 28.15], [0.92, 2.74, 27.08], [-0.65, 4.87, 25.99], [-5.01, 9.1, 25.99], [-3.65, 5.71, 24.91], [-2.01, 8.25, 24.91], [-2.02, 3.61, 23.91], [0.28, 4.52, 22.6], [-5.81, 9.04, 22.86], [-2.74, 6.35, 21.74], [-2.65, 8.84, 20.04], [1.32, 4.15, 19.9], [-0.32, 6.43, 19.88], [-5.32, 10.15, 20.0]], "largest_force_eV_per_A": 0.013}, "notes_on_the_results": {"warnings": ["The joined cell has rearranged, moving an atom of Sn in AuSn₄ by 2.7 Å, and another search could end elsewhere."]}, "run_times": ["structure search with the learned potential PET-MAD and D3 (180 atoms): 484 s on 16 vCPUs (AMD EPYC).", "r²SCAN+rVV10 relaxation of a slab in our DFT code, 3 runs (60 to 180 atoms): 235 to 921 s each on 16 vCPUs (AMD EPYC, Intel Xeon).", "r²SCAN+rVV10 single point of a slab in our DFT code (180 atoms): 537 s on 60 vCPUs (AMD EPYC).", "r²SCAN+rVV10 single point of a slab in our DFT code, 2 runs (60 to 120 atoms): 115 to 304 s each on 16 vCPUs (Intel Xeon)."]}